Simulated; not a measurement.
{"subject": "Segregation of Ru in place of Sc to the coincidence interface of Al3Sc(111) with Ti-terminated TiN(111)", "series": ["Guests in place of Sc at the coincidence interface of Al3Sc(111) with Ti-terminated TiN(111), in which the guest changes", "Ru in place of Sc at the interfaces of Al3Sc (L12), in which the other material or the faces that meet changes"], "method": "Plane-wave PAW r²SCAN, at a cutoff of 510 eV, with no spin–orbit coupling, zero-point energy or entropy. The periodic cell has 156 sites and one guest for every 0.87 nm² of the interface, 10.0 Å from its images. Its size is fixed, and its second interface, whose atoms are held, is 14.3 Å away across the Al3Sc. The learned potential PET-MAD proposed forms at the interface from 24 starts. r²SCAN relaxed 2 of those forms, mostly the likeliest to be lowest. The perfect crystal, in a cell of 108 sites, was searched likewise. Throughout, the perfect crystal included, the guest replaces one Sc atom. It may prefer another sort of site, which isn't compared here. A guest beside a vacancy wasn't tried, and a large one may lie lower there. Nor was it tried on the sites of the TiN or inside that, where it may lie lower. Relaxations ran to 0.015 eV/Å, looser than the program's default, on 4 k-points with a Gaussian smearing of 0.25 eV. Each energy is a single point on 28 k-points, at a smearing of 0.15 eV, with a search for lower electronic states, extrapolated to no smearing. In those the program solves a few k-points and interpolates to the rest, which isn't its default, and the search's trials take a coarser mesh. The other cells' meshes are about as dense. The other methods are such single points on r²SCAN's lowest structures, scaled to their own volume of Al3Sc: PBEsol (480 eV, lengths × 0.9961) and RPBE (480 eV, lengths × 1.0128). Neighbours are an element's atoms up to 1.25 times as far as its nearest. A segregation energy is a form's energy less that of the guest's lowest form in the perfect crystal, so a negative one means that the interface binds it. Whether the guest would dissolve or precipitate isn't tested.", "known_errors": "In our tests on 6 cases at interfaces, twice the area moved the lowest segregation energy by 0.04 eV on average (8% of the mean size, and at most 0.11 eV), and the change in the work of separation by 0.07 eV on average (8% of the mean size, and at most 0.18 eV). Harder searches on other potentials found a form over 0.05 eV lower, in the bulk or at the interface, in none of 20 random cases, and on the faces in 4 of 20. None of those tests had a compound wire or SiO2. ", "lab_check": "Too few measurements could be compared to pass or fail our segregation energies at interfaces. Against the only one, a loosely measured enthalpy at Al's interface with Al₂O₃, r²SCAN bound the guest too weakly, by 57% of the measured size.", "clean_interface": {"method": "r²SCAN", "surface_cells_of_wire_and_partner": [1, 4], "angle_between_their_shortest_lattice_vectors_deg": 0.0, "wire_strain_percent": 0, "partner_principal_strains_percent": [-3.4, -3.4], "wire_thickness_A": 14.3, "partner_thickness_A": 9.7, "wire_atoms_in_a_full_layer": 12, "wire_atoms_added_at_the_interface": 0, "wires_outer_layers": [{"atoms": 12, "spacing_from_the_partners_first_layer_A": 2.33}], "pairs_across_the_interface": {"Al-N": {"shortest_A": 3.82}, "Al-Ti": {"shortest_A": 2.82, "within_3.37_A": {"pairs_per_nm2": 31.1, "mean_A": 2.82}}, "Sc-N": {"shortest_A": 4.02}, "Sc-Ti": {"shortest_A": 3.0, "within_3.96_A": {"pairs_per_nm2": 10.4, "mean_A": 3.0}}}, "work_of_separation_J_m2": 3.97, "work_of_parting_one_layer_within_the_wire_J_m2": 2.72, "found_by": "learned potentials' searches over translations and the number of the wire's formula units, with the lowest forms relaxed in r²SCAN. The orientation and termination were chosen, and the interface was kept sharp."}, "in_the_perfect_crystal": [{"form": "in place of Sc", "r²SCAN": {"site_without_the_guest": {"neighbours": "12 Al at a mean 2.89 Å", "Voronoi_volume_A3": 17.1}, "guest_off_that_site_A": 0.52, "guest_to_neighbours_A": {"Al": [2.5, 2.5, 2.54, 2.75, 2.75, 2.81, 2.83, 2.87, 2.88]}, "guest_Voronoi_volume_A3": 15.7, "largest_move_of_the_host_A": 0.13, "guest_Bader_charge_e": -2.85, "guest_Hirshfeld_moment_muB": 0.0}, "PBEsol": {"guest_Hirshfeld_moment_muB": 0.0}, "RPBE": {"guest_Hirshfeld_moment_muB": 0.0}}], "at_the_interface": [{"form": "in place of Sc, 1.3 Å from the plane", "such_places_per_nm2": 3.46, "r²SCAN": {"site_without_the_guest": {"neighbours": "9 Al at a mean 2.88 Å and 3 Ti at a mean 3.00 Å", "Voronoi_volume_A3": 17.4}, "guest_to_neighbours_A": {"Al": [2.56, 2.56, 2.56, 2.82, 2.82, 2.82, 2.82, 2.82, 2.82], "Ti": [3.18, 3.18, 3.18]}, "guest_Voronoi_volume_A3": 15.8, "largest_move_of_the_host_A": 0.13, "guest_Bader_charge_e": -2.98, "guest_Hirshfeld_moment_muB": 0.0, "segregation_energy_eV": -1.36}, "PBEsol": {"guest_Hirshfeld_moment_muB": 0.0}, "RPBE": {"guest_Hirshfeld_moment_muB": 0.0}}, {"form": "in place of Sc, 3.6 Å from the plane", "such_places_per_nm2": 3.46, "r²SCAN": {"site_without_the_guest": {"neighbours": "12 Al at a mean 2.92 Å", "Voronoi_volume_A3": 17.6}, "guest_off_that_site_A": 0.47, "guest_to_neighbours_A": {"Al": [2.58, 2.59, 2.61, 2.79, 2.8, 2.8, 2.83, 2.83, 2.84, 3.21, 3.23]}, "guest_Voronoi_volume_A3": 16.0, "largest_move_of_the_host_A": 0.12, "guest_Bader_charge_e": -2.61, "guest_Hirshfeld_moment_muB": 0.0, "segregation_energy_eV": -0.01}}], "lowest_form": {"segregation_energy_eV": {"r²SCAN": -1.36, "PBEsol": -1.34, "RPBE": -1.17}, "agreement": "The methods agree on the sign. In r²SCAN, PBEsol and RPBE the interface binds the guest. They span 0.19 eV, or 14% of the largest."}, "cohesion": {"method": "The cell is parted between its two materials by 13 Å of vacuum, with a dipole correction, and relaxed. The change in the work of separation is the guest's energy on the faces less that in its lowest form at the interface (Rice and Wang's measure), so a positive one strengthens it and a negative one embrittles it. This is ideal brittle parting, with no plasticity, and it matters only as far as the guest gathers there. r²SCAN relaxed 3 of the potential's forms on the faces. The two materials stay joined at the cell's second interface.", "lab_check": "This sort missed its lab check, of the sign of a guest's effect on adhesion. With the guest in the lowest form that counted on either face, r²SCAN (in some cases r²SCAN+rVV10) had the right sign in 12 of 13 cases where it lowers a measured adhesion, and in 6 of 11 where it raises one (3 of 11 before we found values on oxides' faces unsound, and stopped counting them). With the guest kept on the wire's face those were 9 of 13 and 9 of 11. Most of the measurements are loose, and a bare face can be far more reactive than a real one.", "doubts": ["Some of these results are doubtful; see the notes after them."], "with_the_guest_on_the_face_of_the_wire": {"form": "in place of Sc, 0.6 Å beneath the outermost plane of the face of Al3Sc, though open to the vacuum", "r²SCAN": {"site_without_the_guest": {"neighbours": "9 Al at a mean 2.88 Å"}, "guest_off_that_site_A": 0.44, "guest_to_neighbours_A": {"Al": [2.53, 2.53, 2.53, 2.86, 2.87, 2.87, 2.87, 2.87, 2.87]}, "largest_move_of_the_host_A": 0.11, "guest_Bader_charge_e": -2.63, "guest_Hirshfeld_moment_muB": 0.0, "change_in_work_function_eV": -0.05, "segregation_energy_eV": -1.27}, "PBEsol": {"guest_Hirshfeld_moment_muB": 0.0}, "RPBE": {"guest_Hirshfeld_moment_muB": 0.0}, "change_in_work_of_separation_eV_per_guest": {"r²SCAN": 0.09, "PBEsol": 0.13, "RPBE": 0.22}, "at_this_coverage": {"r²SCAN": {"J_m2": 0.02, "percent_of_the_clean_work": 0.4}}, "agreement": "The methods agree on the sign. In r²SCAN, PBEsol and RPBE it raises the work of separation of the interface. They span 0.13 eV, or 59% of the largest."}, "with_the_guest_on_the_face_of_the_other_material": {"form": "1.8 Å beyond the outermost plane of the face of TiN, with one Sc site left empty on the other face", "r²SCAN": {"site_without_the_guest": {"neighbours": "9 Al at a mean 2.88 Å"}, "guest_to_neighbours_A": {"Ti": [2.39, 2.39, 2.39]}, "largest_move_of_the_host_A": 0.14, "guest_Bader_charge_e": -1.21, "guest_Hirshfeld_moment_muB": 0.21, "change_in_work_function_eV": -0.27, "segregation_energy_eV": 1.44}, "PBEsol": {"guest_Hirshfeld_moment_muB": 0.05}, "RPBE": {"guest_Hirshfeld_moment_muB": 0.12}, "change_in_work_of_separation_eV_per_guest": {"r²SCAN": 2.8, "PBEsol": 2.71, "RPBE": 2.37}, "at_this_coverage": {"r²SCAN": {"J_m2": 0.52, "percent_of_the_clean_work": 13.0}}, "agreement": "The methods agree on the sign. In r²SCAN, PBEsol and RPBE it raises the work of this parting, which isn't the easiest. They span 0.43 eV, or 15% of the largest."}, "notes_on_the_results": {"doubts": ["In r²SCAN, PBEsol and RPBE, on the faces, the cell without the guest is magnetic, and the guest can change its moments.", "The clean Al3Sc parts more easily within itself, so this isn't where the joint would break, and its own atoms may also gain by staying on the other face."]}}, "structure": {"about": "The lowest form at the interface, relaxed in r²SCAN, in Å, from the guest outwards. The interface is normal to z.", "cell": [[8.669, 5.005, 0.0], [-8.669, 5.005, 0.0], [0.0, 0.0, 23.978]], "atoms": "Ru 0.00 0.00 0.00; Al -1.43 -0.83 -1.95; Al 1.44 -0.83 -1.95; Al 0.00 1.66 -1.95; Al -2.78 0.00 0.46; Al -1.39 2.41 0.46; Al -1.39 -2.41 0.46; Al 1.39 -2.41 0.46; Al 1.39 2.41 0.46; Al 2.78 0.00 0.46; Ti 0.00 1.63 2.72; Ti -1.41 -0.82 2.72; Ti 1.42 -0.82 2.72; Sc 0.00 -3.37 -2.01; Sc -2.92 1.69 -2.01; Sc 2.92 1.69 -2.01; N -1.46 0.84 3.89; N 0.00 -1.69 3.89; N 1.46 0.84 3.89; Ti -2.92 1.69 2.69; Ti 2.93 1.69 2.69; Ti 0.00 -3.38 2.70; Al -1.44 0.84 -4.36; Al 0.00 -1.67 -4.36; Al 1.45 0.84 -4.36; Al -2.87 -3.29 -1.99; Al -4.29 -0.84 -1.99; Al 2.87 -3.29 -1.99; Al -1.42 4.14 -1.99; Al 1.42 4.14 -1.99; Al 4.29 -0.84 -1.99; Al -4.26 -2.46 0.44; Al 0.00 4.92 0.44; Al 4.26 -2.46 0.44; N 0.00 3.32 3.89; N -2.87 -1.66 3.89; N 2.88 -1.66 3.89; Ti 0.00 0.00 5.13; Ti -1.44 4.14 2.73; Ti -4.30 -0.82 2.73; Ti -2.86 -3.32 2.73; Ti 1.45 4.14 2.73; Ti 2.87 -3.32 2.73; Ti 4.31 -0.82 2.73; Sc -2.88 -1.66 -4.35; Sc 0.00 3.32 -4.35; Sc 2.88 -1.66 -4.35; Sc -5.77 0.00 0.26; Sc 5.78 0.00 0.26; Ti -1.44 2.49 5.13; Ti -2.88 0.00 5.13; Ti 1.45 2.49 5.13; Ti -1.43 -2.50 5.13; Ti 2.89 0.00 5.13; Ti 1.44 -2.50 5.13; N -4.34 0.84 3.90; N 4.34 0.84 3.90; Al -4.33 0.84 -4.38; Al -2.89 3.33 -4.38; Al -1.43 -4.17 -4.38; Al 4.34 0.84 -4.38; N 0.00 1.66 6.41; N -1.44 -0.84 6.41; N 1.45 -0.84 6.41; Sc 0.00 0.00 -6.75; N -5.76 -1.67 3.90; Ti 0.00 4.99 5.13; Ti -4.32 -2.50 5.13; N 5.77 -1.67 3.90; Ti 4.33 -2.50 5.13; N -2.89 1.67 6.41; N 2.90 1.67 6.41; N 0.00 -3.35 6.41; Al -1.44 2.50 -6.74; Al -2.89 0.00 -6.74; Al -1.44 -2.51 -6.74; Al 1.45 2.50 -6.74; Al 1.45 -2.51 -6.74; Al 2.89 0.00 -6.74; Al -5.77 -1.67 -4.38; Ti -5.78 0.00 5.13; Ti 5.78 0.00 5.13; N -1.44 4.16 6.41; N -4.33 -0.84 6.41; N 1.45 4.16 6.41; N -2.88 -3.34 6.41; N 4.34 -0.84 6.41; Ti -1.44 0.83 7.69; Ti 1.45 0.83 7.69; Ti 0.00 -1.67 7.69; N -7.23 0.82 3.90; N 7.23 0.82 3.90; Ti 0.00 3.33 7.69; Ti -2.88 -1.67 7.69; Ti 2.89 -1.67 7.69; Al -4.33 2.50 -6.74; Al 4.34 2.50 -6.74; Al -7.23 0.83 -4.38; N -5.78 1.67 6.41; Ti -4.33 0.83 7.69; Ti -2.89 3.34 7.69; Ti 4.34 0.83 7.69; Sc -5.77 0.00 -6.76; Sc 5.78 0.00 -6.76; N 0.00 0.00 8.92; Al 0.00 1.64 -9.12; Al -1.42 -0.83 -9.12; Al 1.43 -0.83 -9.12; N -1.45 2.49 8.92; N -2.89 0.00 8.92; N 1.46 2.49 8.92; N -1.43 -2.51 8.92; N 2.89 0.00 8.92; N 1.44 -2.51 8.92; Sc -2.88 1.66 -9.13; Sc 2.89 1.66 -9.13; Sc 0.01 -3.34 -9.14; Ti -5.78 -1.67 7.69; Al -4.35 -0.83 -9.12; Al 4.36 -0.83 -9.12; Ti 0.00 1.66 10.08; Ti -1.43 -0.83 10.08; Ti 1.44 -0.83 10.08; N -4.32 2.49 8.92; N 4.33 2.49 8.92; N 0.00 -5.00 8.92; Ti -7.22 0.83 7.69; Ti 7.23 0.83 7.69; N -5.77 0.00 8.92; N 5.78 0.00 8.92; Ti -2.89 1.66 10.15; Ti 2.89 1.66 10.15; Ti 0.00 -3.34 10.15; Al -5.77 1.64 -9.12; Al 5.78 1.64 -9.12; Al -8.66 0.00 -6.74; Ti -4.34 -0.83 10.08; Ti 4.35 -0.83 10.08; Al -7.20 -0.83 -9.12; Al 7.21 -0.83 -9.12; Al -1.39 0.80 -11.60; Al 1.40 0.80 -11.60; Al 0.00 -1.62 -11.60; Ti -5.77 1.66 10.08; Ti 5.78 1.66 10.08; Sc 0.00 3.33 -11.41; Sc -2.89 -1.67 -11.41; Sc 2.89 -1.67 -11.41; Al -4.38 0.80 -11.60; Al 4.39 0.80 -11.60; Ti -7.21 -0.83 10.08; Ti 7.22 -0.83 10.08; Al -5.77 -1.62 -11.60; Al 5.78 -1.62 -11.60; Al -7.17 0.80 -11.60; Al 7.18 0.80 -11.60"}, "run_times": ["relaxations with the learned potential PET-MAD, which propose the guest's sites, 3 runs (108 to 156 atoms): 72 to 110 s each on 16 vCPUs (AMD EPYC, Intel Xeon).", "r²SCAN relaxation, 6 runs (108 to 156 atoms): 79 to 563 s each on 8 vCPUs (AMD EPYC, Intel Xeon).", "r²SCAN single point, with a search for lower electronic states, in the DFT code, 2 runs (108 atoms): 355 to 1,092 s each on 8 vCPUs (AMD EPYC, Intel Xeon).", "PBEsol stresses of the perfect crystal, for its lattice, in the DFT code (4 atoms): 5 s on 16 vCPUs (AMD EPYC).", "PBEsol single point, with a search for lower electronic states, in the DFT code, 2 runs (108 atoms): 122 to 137 s each on 8 vCPUs (AMD EPYC).", "RPBE stresses of the perfect crystal, for its lattice, in the DFT code (4 atoms): 5 s on 16 vCPUs (AMD EPYC).", "RPBE single point, with a search for lower electronic states, in the DFT code, 2 runs (108 atoms): 84 to 166 s each on 8 vCPUs (AMD EPYC).", "r²SCAN single point, with a search for lower electronic states, in the DFT code, 2 runs (156 atoms): 36 to 145 s each on one H200.", "r²SCAN single point, with a search for lower electronic states, in the DFT code, 2 runs (156 atoms): 787 to 960 s each on 16 vCPUs (AMD EPYC, Intel Xeon 6975P-C).", "PBEsol single point, with a search for lower electronic states, in the DFT code (156 atoms): 1,156 s on 16 vCPUs (Intel Xeon).", "PBEsol single point, with a search for lower electronic states, in the DFT code, 2 runs (156 atoms): 19 to 53 s each on one H200.", "RPBE single point, with a search for lower electronic states, in the DFT code (156 atoms): 246 s on 16 vCPUs (Intel Xeon).", "RPBE single point, with a search for lower electronic states, in the DFT code, 2 runs (156 atoms): 28 to 59 s each on one H200.", "r²SCAN relaxation (156 atoms): 30 s on one H200.", "r²SCAN relaxation, 3 runs (156 atoms): 923 to 1,355 s each on 16 vCPUs (Intel Xeon).", "r²SCAN relaxation (156 atoms): 21 s on one H100.", "r²SCAN single point, with a search for lower electronic states, in the DFT code, 2 runs (156 atoms): 149 to 158 s each on one H100.", "PBEsol single point, with a search for lower electronic states, in the DFT code, 2 runs (156 atoms): 53 to 99 s each on one H100.", "RPBE single point, with a search for lower electronic states, in the DFT code, 2 runs (156 atoms): 70 to 87 s each on one H100."]}